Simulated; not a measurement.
{"formula": "NiSnTe", "space_group": "Pmn2_1", "property": "Bader charges", "method": {"name": "r²SCAN, with Bader's analysis of the density", "program": "our DFT code", "known_error": "In our tests on over 100 crystals, our DFT code's and VASP's mean charges of an element differed by 0.01 e in the median, and by about 0.3 e at most, in perchlorates, where our DFT code's match a calculation with all the electrons."}, "notes": ["A Bader charge is not an oxidation state: in a salt it's usually smaller, and in an alloy it also counts how the atoms share the space.", "Our own script averages the atoms' charges, and gives any maximum of the density on a bond between two like atoms of a non-metal or metalloid to those atoms.", "Electrons between the atoms, as in an electride, count as an atom's unless the density has a maximum there.", "The values leave out spin–orbit coupling."], "structure": {"cell": {"a": 3.848, "b": 6.331, "c": 5.32}, "sites": [["Ni", "2a", 0, 0.2426, 0], ["Sn", "2a", 0, 0.6034, 0.223], ["Te", "2a", 0, 0.8836, 0.7839]], "relaxed_in": "r²SCAN", "starting_structure": "a calculated one from the Alexandria database"}, "values": {"mean_charges_e": {"Ni": -0.24, "Sn": 0.49, "Te": -0.25}, "mean_basin_volumes_Å3": {"Ni": 14.3, "Sn": 22.9, "Te": 27.6}}, "ground_state": {"method": "r²SCAN", "program": "our DFT code", "energy_above_hull_meV_per_atom": 19, "magnetic_order": "none"}, "notes_on_the_results": {"notes": ["The remaining notes are on the crystal's structure and ground state.", "Another structure of this formula, one built by analogy in space group Pbca, lies 14 meV per atom below the crystal."]}, "run_times": {"this_property": ["Our DFT code, r²SCAN single point with Bader charges (6 atoms, 672 k-points): 43 s on 4 vCPUs (AMD EPYC)."]}}